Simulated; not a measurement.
{"formula": "Mg2Pt4Cu2B", "space_group": "I4/mmm", "property": "electric field gradients and quadrupole couplings", "method": {"name": "r²SCAN", "program": "dft", "known_error": "These runs use's own PAW data, which differ from the ground state's."}, "notes": ["The gradients are for atoms at rest. Vzz is the tensor's principal value of largest size. A coupling is the size of eQVzz/h, for the isotope's tabulated quadrupole moment Q (Stone, IAEA, INDC(NDS)-0833, 2021).", "Spin–orbit coupling is left out, which can move the gradients at and beside Pt. In our tests it moved some heavy elements' by next to nothing, and Bi's in Bi₂Se₃ by over half.", "We haven't compared a gradient at Pt with measurement, so the known error doesn't cover it."], "caution": "Some of these results are doubtful; see the notes after them.", "structure": {"cell": {"a": 5.689, "c": 7.73}, "sites": [["Mg", "4d", 0, 0.5, 0.25], ["Pt", "8h", 0.2557, 0.2557, 0], ["Cu", "4e", 0, 0, 0.2677], ["B", "2a", 0, 0, 0]], "relaxed_in": "r²SCAN", "starting_structure": "a calculated one from the Alexandria database"}, "values": {"sites": {"Mg": {"Vzz_1e21_V_per_m2": -0.93, "asymmetry": 0.0, "isotope": "25Mg", "quadrupole_coupling_size_MHz": 4.48, "highest_NQR_line_MHz": 1.34}, "Pt": {"Vzz_1e21_V_per_m2": 15.7, "asymmetry": 0.5, "Vzz_axis": "along c"}, "Cu": {"Vzz_1e21_V_per_m2": -0.37, "asymmetry": 0.0, "isotope": "63Cu", "quadrupole_coupling_size_MHz": 1.95, "highest_NQR_line_MHz": 0.976}, "B": {"Vzz_1e21_V_per_m2": 1.02, "asymmetry": 0.0, "isotope": "11B", "quadrupole_coupling_size_MHz": 0.998, "highest_NQR_line_MHz": 0.499}}}, "ground_state": {"method": "r²SCAN", "program": "dft", "energy_above_hull_meV_per_atom": 0, "magnetic_order": "none"}, "notes_on_the_results": {"notes": ["By Löwdin's projections in the DFT code, Pt's d orbitals hold 9.16 electrons, and dxy + dx²−y² − (dxz + dyz)/2 − dz² is −0.20, with z along the axis of Vzz. These counts move charge from anions to cations, so they compare only between sites with like neighbours, and to about 0.03 electron. A positive imbalance makes Vzz more positive, but uneven p orbitals, which aren't counted, often outweigh it.", "The gradient at Pt is what is left of large parts that cancel.", "At Mg, Cu and B, a coarser mesh of k-points may change the gradient by up to a quarter, or by 0.04 × 10²¹ V/m² where it is small."]}, "run_times": {"this_property": ["r²SCAN single point with electric field gradients (9 atoms, 15×15×15 k-mesh): 93 s on 4 vCPUs (Intel Xeon).", "r²SCAN single point with electric field gradients on a coarser k-mesh as a check (9 atoms, 1,536 k-points): 57 s on 4 vCPUs (Intel Xeon).", "r²SCAN single point (9 atoms, 9×9×9 k-mesh): 21 s on 4 vCPUs (AMD EPYC).", "Together these used 11 vCPU-minutes."]}}